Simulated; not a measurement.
{"formula": "Na3La3PaS8", "space_group": "R-3m", "property": "effective masses", "method": {"name": "r²SCAN+rVV10 without spin–orbit coupling or phonons, as the bare bands' conductivity masses, averaged over each edge's carriers at 300 K", "program": "The DFT code and BoltzTraP2 26.3.1", "known_error": "We have no test on magnets or on bands as narrow as its holes', whose masses depend strongly on the functional, and whose real carriers often hop as small polarons."}, "notes": ["A carrier's mass is the harmonic mean over directions.", "The distance to the next band is the least at one k-point, among the states within 0.1 eV of the edge.", "A density-of-states mass is that of one band with both spins which would hold as many carriers.", "The moments are held in their order, which a real crystal may have lost at 300 K. Another order, even of nearly the same energy, can halve or double a heavy mass.", "Values are capped at 50 mₑ. A heavier mass is only rough, and the interpolation's noise can make it far too light.", "In reality an actinide's 5f bands are much changed by spin–orbit coupling and by correlation, which are left out, so the figures for any edge that is made of them are only a rough guide.", "The remaining notes are on the crystal's structure and ground state.", "Few compounds of Pa have been made, so a missing competing phase is likelier than usual.", "A partly filled 5f shell has several states in r²SCAN, and a calculation can end in one that is up to 0.1 eV per atom above the lowest, with another gap and another ranking of the magnetic orders.", "r²SCAN puts the filled 5f levels of protactinium too high and the empty ones too low, so the real gap may be much wider than r²SCAN's.", "With spin–orbit coupling a gap in r²SCAN+rVV10 is usually too narrow, so it needn't be nearer the real one than the gap without.", "r²SCAN+rVV10 can choose the wrong magnetic order, or give one to a crystal that really has none."], "caution": "Some of these results are doubtful; see the notes after them.", "values": {"electron_mass_mₑ": 1.2, "electron_masses_by_direction_mₑ": {"in the ab plane": 1.3, "along c": 1.0}, "electron_density_of_states_mass_mₑ": 0.67, "effective_density_of_conduction_states_at_300_K_per_cm3": 1.4e+19, "conduction_bottom_at": "Γ", "distance_to_the_next_conduction_band_of_its_spin_eV": 0.16, "distance_to_the_conduction_bottom_of_the_other_spin_eV": 0.08, "hole_mass_mₑ": "over 50", "hole_masses_by_direction_mₑ": {"in the ab plane": 41, "along c": "over 50"}, "hole_density_of_states_mass_mₑ": 10, "effective_density_of_valence_states_at_300_K_per_cm3": 8.2e+20, "valence_top_at": "Γ", "distance_to_the_next_valence_band_of_its_spin_eV": 2.39, "distance_to_the_valence_top_of_the_other_spin_eV": 2.34}, "structure": {"cell": {"a": 8.401, "c": 19.48}, "sites": [["Na", "9d", 0.5, 0, 0.5], ["La", "9e", 0.5, 0, 0], ["Pa", "3a", 0, 0, 0], ["S", "6c", 0, 0, 0.2538], ["S", "18h", 0.1582, 0.8418, 0.0765]], "relaxed_in": "r²SCAN+rVV10", "starting_structure": "a calculated one from the Alexandria database"}, "ground_state": {"method": "r²SCAN+rVV10", "program": "dft", "energy_above_hull_meV_per_atom": 50, "magnetic_order": "ferromagnetic", "kind_of_order_is_decided_in_this_method": false}, "notes_on_the_results": {"notes": ["Holes, whose edge lies at Γ: 40.6 mₑ in the ab plane and 430 along c, with a harmonic mean of 58. Their density-of-states mass, that of one band with both spins which would hold as many carriers as all their valleys do, is 10.2 mₑ. At the edge's own wavevector, the next band of its spin lies 2.53 eV lower. Among the states within 0.1 eV of the edge, that vertical distance falls to about 2.39 eV. The other spin's edge lies about 2.34 eV lower.", "The gap of these bands, 0.47 eV, is well under HSE06's, 1.68, so their edges may be other states than the real ones, or have other shapes.", "The remaining notes are on the crystal's structure and ground state.", "The ground state's moments on protactinium are the spins alone, without the orbital moments that spin–orbit coupling brings. The real moments on protactinium, and their order, may be quite different, or they may vanish.", "The magnetic order is undecided, since the lowest states are too close to rank with confidence. The spins lie 8.1 Å or more apart and hardly couple, so they would be paramagnetic at all but the lowest temperatures.", "The gap depends on the order: in r²SCAN+rVV10 and on the same k-points, another state, with opposed spins and no net moment, has a gap that is 0.06 eV wider."]}, "run_times": {"this_property": ["r²SCAN+rVV10 single point with band energies, 5 runs (15 atoms, 128 k-points, spin-polarised): from 21 s (bands at 19 k-points) to 90 s (bands at 320 k-points) on 16 vCPUs, summing to 3.5 min.", "BoltzTraP2, band interpolation and Boltzmann transport (15 atoms, 7 bands, 120 irreducible k-points): 5 s on 4 vCPUs (AMD EPYC).", "Together these used 57 vCPU-minutes."]}}